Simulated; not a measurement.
{"material": "amorphous Zr₀.₇La₀.₃O₁.₈₅ on monolayer MoS₂", "family": "amorphous insulators on monolayer channels", "design": {"channel": "MoS2", "host": "Zr", "guest": "La", "share": 0.3, "nitrogen": 0}, "what": "one cell of amorphous Zr₀.₇La₀.₃O₁.₈₅", "formula": "La10Zr24O63", "method": "Quenched from the melt with the learned potential PET-MAD, which also gave the vibrations, and relaxed with its cell in r²SCAN (our DFT code). The gap with vibrations is from one snapshot, so its difference from the gap at rest is noisy. A gap is at Γ. It passes over one filled level for every 20 anions, and up to as many empty ones that are spread over fewer than ten atoms. The optical permittivity is from r²SCAN in VASP.", "check_against_measurements": {"summary": "This method failed its check, against 20 barriers for holes by photoemission on MoS₂ and WS₂ of one or more layers. A change of insulator was 1.31 eV off (root mean square), where 0.5 was allowed and predicting no change gives 1.28. The values were 1.0 eV off, and the worst, one each of TiO₂ and ZnO, 2.5 eV. Three changes of channel on silica were 0.95 eV off, against 0.57. Six conduction edges by internal photoemission were from 0.4 eV too low to 1.4 eV too high. These figures are from before hydrogen was tethered to the anions in the melt. The channel's gap, which the barrier for electrons subtracts, is unchecked, as are the density, the permittivity and the bonds.", "properties": {}}, "caveats": ["By our own rule, a cell is partly crystallised if its cations' strongest Bragg peak is over half a perfect crystal's. Glassy ones have 0.15 to 0.4 of it, and some lie between.", "The hybrid's gaps of these glasses can miss those of real films by about 2 eV either way. Silica's is 9.9 eV against a measured 8.9 (Afanas'ev and Stesmans, 2000)."], "quench_ps": 14.1, "partly_crystallised": false, "density_g_cm3": 5.371, "optical_permittivity_zz": 4.262, "gap_ev": {"r2scan": 4.23, "hse06": 5.256, "dielectric_dependent_pbe0": 5.874, "dielectric_dependent_pbe0_with_vibrations": 5.694}, "cations": {"La": {"anions_around": 7.1, "median_bond_angstrom": 2.479}, "Zr": {"anions_around": 6.167, "median_bond_angstrom": 2.112}}, "largest_force_left_ev_angstrom": 0.032, "structure_from_learned_potential": {"lattice_angstrom": [[11.238, 0.0, 0.0], [0.0, 11.238, 0.0], [0.0, 0.0, 11.238]], "sites_fractional": [["O", 0.5106, 0.8417, 0.3127], ["La", 0.1816, 0.8336, 0.7617], ["O", 0.452, 0.6033, 0.8767], ["O", 0.7159, 0.4892, 0.8847], ["Zr", 0.9477, 0.0803, 0.6969], ["O", 0.8163, 0.2696, 0.0632], ["O", 0.5249, 0.0926, 0.8128], ["Zr", 0.6769, 0.1399, 0.3495], ["O", 0.8496, 0.1649, 0.5651], ["O", 0.7666, 0.8455, 0.0995], ["O", 0.3956, 0.1326, 0.0085], ["O", 0.3051, 0.3541, 0.3041], ["O", 0.972, 0.7184, 0.1752], ["O", 0.8572, 0.4973, 0.1713], ["La", 0.3223, 0.7904, 0.1999], ["Zr", 0.4124, 0.2382, 0.8325], ["O", 0.3173, 0.9289, 0.8749], ["O", 0.2571, 0.282, 0.5139], ["Zr", 0.2451, 0.1375, 0.6231], ["O", 0.1293, 0.1697, 0.1893], ["O", 0.6094, 0.5433, 0.0991], ["O", 0.5797, 0.0319, 0.4797], ["Zr", 0.1416, 0.4265, 0.5239], ["Zr", 0.2079, 0.1975, 0.3453], ["Zr", 0.3764, 0.4812, 0.2192], ["O", 0.613, 0.854, 0.8517], ["O", 0.2484, 0.5958, 0.1321], ["O", 0.4756, 0.8622, 0.0808], ["O", 0.8363, 0.7084, 0.6857], ["O", 0.6325, 0.0424, 0.0297], ["O", 0.4628, 0.403, 0.765], ["O", 0.167, 0.8297, 0.0418], ["Zr", 0.6939, 0.4526, 0.2461], ["La", 0.7887, 0.6433, 0.0498], ["O", 0.4169, 0.2022, 0.6506], ["O", 0.0552, 0.3184, 0.3923], ["Zr", 0.1154, 0.3071, 0.8395], ["O", 0.9611, 0.4483, 0.5606], ["O", 0.1284, 0.0888, 0.4766], ["Zr", 0.3095, 0.5291, 0.7741], ["Zr", 0.6172, 0.9181, 0.1828], ["O", 0.0731, 0.2118, 0.6833], ["O", 0.0006, 0.9355, 0.6064], ["O", 0.4482, 0.7775, 0.5254], ["O", 0.3819, 0.6368, 0.3367], ["Zr", 0.8884, 0.3055, 0.463], ["Zr", 0.4242, 0.9471, 0.4514], ["O", 0.0702, 0.9416, 0.2792], ["O", 0.6511, 0.2593, 0.4825], ["O", 0.9488, 0.3944, 0.8534], ["Zr", 0.7925, 0.3188, 0.9029], ["La", 0.5578, 0.7106, 0.7014], ["Zr", 0.5406, 0.2007, 0.0916], ["O", 0.264, 0.8385, 0.3927], ["O", 0.8118, 0.1647, 0.8122], ["Zr", 0.4853, 0.9564, 0.9225], ["O", 0.1721, 0.6305, 0.865], ["La", 0.9695, 0.5717, 0.7503], ["Zr", 0.1045, 0.9085, 0.4525], ["O", 0.448, 0.3756, 0.0859], ["La", 0.6466, 0.1237, 0.6517], ["O", 0.7118, 0.6475, 0.2965], ["Zr", 0.9529, 0.1908, 0.1492], ["La", 0.4718, 0.38, 0.5196], ["O", 0.5479, 0.0777, 0.2358], ["Zr", 0.5437, 0.4709, 0.9479], ["La", 0.1757, 0.0488, 0.9999], ["O", 0.8542, 0.2006, 0.3082], ["La", 0.8004, 0.9627, 0.9199], ["Zr", 0.8297, 0.8354, 0.5729], ["Zr", 0.2874, 0.6805, 0.5083], ["O", 0.3104, 0.5069, 0.5777], ["O", 0.0173, 0.9912, 0.8444], ["O", 0.953, 0.6769, 0.9322], ["O", 0.6355, 0.2799, 0.2291], ["Zr", 0.5683, 0.6709, 0.4037], ["O", 0.1432, 0.4488, 0.7122], ["O", 0.5594, 0.5655, 0.5523], ["Zr", 0.1055, 0.672, 0.0324], ["O", 0.5313, 0.479, 0.3292], ["O", 0.757, 0.9725, 0.3001], ["O", 0.5959, 0.2852, 0.932], ["O", 0.1375, 0.7568, 0.5714], ["La", 0.9379, 0.593, 0.3491], ["O", 0.9313, 0.8104, 0.4118], ["O", 0.2739, 0.3758, 0.89], ["O", 0.2446, 0.16, 0.8109], ["O", 0.6757, 0.7786, 0.5156], ["O", 0.7857, 0.9654, 0.6929], ["O", 0.0511, 0.218, 0.9807], ["O", 0.2979, 0.9686, 0.5973], ["Zr", 0.9108, 0.8854, 0.2325], ["O", 0.3382, 0.077, 0.3595], ["O", 0.7948, 0.4402, 0.3941], ["O", 0.3316, 0.6964, 0.6966], ["O", 0.9274, 0.0256, 0.1011], ["O", 0.1432, 0.5706, 0.4217]]}, "structure_after_r2scan": {"lattice_angstrom": [[10.704, 0.226, 0.11], [0.226, 11.545, -0.004], [0.11, -0.004, 11.48]], "sites_fractional": [["O", 0.5278, 0.8351, 0.31], ["La", 0.1637, 0.8259, 0.7324], ["O", 0.4462, 0.5983, 0.8768], ["O", 0.7129, 0.4745, 0.8866], ["Zr", 0.9516, 0.0815, 0.6929], ["O", 0.8004, 0.2823, 0.0823], ["O", 0.5271, 0.0838, 0.8112], ["Zr", 0.668, 0.1368, 0.3447], ["O", 0.8513, 0.1633, 0.568], ["O", 0.7708, 0.8466, 0.0932], ["O", 0.3808, 0.1205, 0.0059], ["O", 0.3222, 0.37, 0.3157], ["O", 0.9768, 0.7117, 0.1799], ["O", 0.8633, 0.4916, 0.1754], ["La", 0.3163, 0.7932, 0.1993], ["Zr", 0.4148, 0.2359, 0.8311], ["O", 0.3121, 0.9149, 0.8616], ["O", 0.2448, 0.2998, 0.526], ["Zr", 0.2628, 0.1419, 0.61], ["O", 0.1255, 0.1846, 0.2099], ["O", 0.5963, 0.5169, 0.1088], ["O", 0.6084, 0.0226, 0.4744], ["Zr", 0.1175, 0.432, 0.5484], ["Zr", 0.2112, 0.2255, 0.3576], ["Zr", 0.3961, 0.485, 0.2128], ["O", 0.613, 0.8447, 0.8501], ["O", 0.2564, 0.595, 0.1314], ["O", 0.4687, 0.8676, 0.0787], ["O", 0.953, 0.7302, 0.6775], ["O", 0.6284, 0.0427, 0.0303], ["O", 0.4648, 0.4012, 0.7789], ["O", 0.1601, 0.8214, 0.0423], ["Zr", 0.7095, 0.4133, 0.237], ["La", 0.7698, 0.6425, 0.0747], ["O", 0.4324, 0.216, 0.6519], ["O", 0.0459, 0.334, 0.4069], ["Zr", 0.1113, 0.2962, 0.84], ["O", 0.9243, 0.436, 0.5847], ["O", 0.1317, 0.102, 0.4653], ["Zr", 0.2981, 0.5237, 0.7789], ["Zr", 0.6141, 0.9217, 0.1782], ["O", 0.0735, 0.2093, 0.6828], ["O", 0.0195, 0.9461, 0.5967], ["O", 0.4584, 0.7878, 0.5179], ["O", 0.3799, 0.6445, 0.3373], ["Zr", 0.8671, 0.3102, 0.4709], ["Zr", 0.4344, 0.9557, 0.4464], ["O", 0.0811, 0.937, 0.2575], ["O", 0.6562, 0.2597, 0.4782], ["O", 0.9396, 0.3772, 0.8652], ["Zr", 0.7854, 0.3013, 0.9148], ["La", 0.5404, 0.7133, 0.6995], ["Zr", 0.5203, 0.1914, 0.0923], ["O", 0.2891, 0.9195, 0.3502], ["O", 0.8119, 0.154, 0.8173], ["Zr", 0.4783, 0.953, 0.9177], ["O", 0.1688, 0.6336, 0.8648], ["La", 0.9226, 0.5542, 0.7726], ["Zr", 0.1152, 0.9299, 0.4319], ["O", 0.4284, 0.3661, 0.0797], ["La", 0.645, 0.1193, 0.6449], ["O", 0.7284, 0.6752, 0.2888], ["Zr", 0.9534, 0.1846, 0.1485], ["La", 0.4629, 0.3748, 0.4996], ["O", 0.5253, 0.0701, 0.24], ["Zr", 0.5321, 0.4611, 0.9455], ["La", 0.1665, 0.0273, 0.9859], ["O", 0.8402, 0.2226, 0.305], ["La", 0.802, 0.9552, 0.914], ["Zr", 0.857, 0.8316, 0.5751], ["Zr", 0.3056, 0.6547, 0.5078], ["O", 0.2967, 0.4965, 0.5965], ["O", 0.0204, 0.9811, 0.8358], ["O", 0.9346, 0.6584, 0.9476], ["O", 0.6012, 0.2692, 0.2346], ["Zr", 0.5809, 0.6741, 0.402], ["O", 0.1182, 0.4508, 0.7309], ["O", 0.5145, 0.5739, 0.541], ["Zr", 0.1065, 0.6658, 0.0305], ["O", 0.5497, 0.4886, 0.325], ["O", 0.7629, 0.9888, 0.2778], ["O", 0.5872, 0.274, 0.9361], ["O", 0.1825, 0.7875, 0.5209], ["La", 0.9301, 0.595, 0.3468], ["O", 0.9348, 0.8325, 0.4058], ["O", 0.2664, 0.3701, 0.8888], ["O", 0.2511, 0.1569, 0.8025], ["O", 0.712, 0.7297, 0.5404], ["O", 0.7918, 0.9567, 0.6884], ["O", 0.0457, 0.2084, 0.9843], ["O", 0.3186, 0.9763, 0.5956], ["Zr", 0.9169, 0.8813, 0.2227], ["O", 0.3682, 0.1363, 0.4309], ["O", 0.7836, 0.4495, 0.3919], ["O", 0.3265, 0.6875, 0.6898], ["O", 0.9358, 0.0242, 0.0925], ["O", 0.1306, 0.5729, 0.4506]]}, "run_times": ["r²SCAN and HSE06 on the channel in our DFT code, 2 runs (3 to 12 atoms): 8 to 30 s each on 16 vCPUs (AMD EPYC, Intel Xeon).", "melt, quench and vibrations of the glass with PET-MAD, 6 runs (97 atoms): 1,274 to 2,112 s each on 4 vCPUs (AMD EPYC, Intel Xeon).", "r²SCAN relaxation of the glass in our DFT code, 6 runs (97 atoms): 145 to 419 s each on 16 vCPUs (AMD EPYC).", "levels of the glass in our DFT code, once with HSE06 and twice with dielectric-dependent PBE0, 6 runs (97 atoms): 240 to 477 s each on 16 vCPUs (AMD EPYC, Intel Xeon).", "melt and quench of the film with PET-MAD, 16 runs (126 atoms): 1,556 to 3,026 s each on 4 vCPUs (AMD EPYC).", "relaxation of the sheet on the film with PET-MAD and D3, 16 runs (162 atoms): 496 to 998 s each on 4 vCPUs (AMD EPYC).", "r²SCAN+rVV10 relaxation of the stack in our DFT code, 16 runs (162 atoms): 68 to 155 s each on 16 vCPUs (AMD EPYC, Intel Xeon)."]}